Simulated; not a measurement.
{"formula": "BaSr3Ti4O12", "space_group": "P4/mmm", "property": "electronic permittivity and Born charges", "method": {"name": "HSE06 perturbation theory, with the ions held, on the structure from r²SCAN", "program": "dft", "known_error": "In our tests of HSE06 on 19 crystals without moments, the electronic permittivity was typically 2% from the measured one, and at worst 35% too low."}, "notes": ["The indices and the reflectance, at normal incidence, hold well below the gap and above the vibrations, and the polarisability is by Clausius and Mossotti's relation. A single permittivity is a mean over directions, and the single index and the reflectance follow from the mean electronic permittivity. The principal indices are listed lowest first, and the birefringence is their spread.", "Tensors have x along a and y in the plane of a and b, and a Born tensor is that of the atom at its site's listed position, with a row for each direction of the field. An element's sites are numbered in the structure's order.", "The remaining notes are on the crystal's structure and ground state.", "The gap in r²SCAN is typically 20 to 30% too narrow, by our tests."], "caution": "Some of these results are doubtful; see the notes after them.", "values": {"electronic_permittivity": 5.15, "refractive_index": 2.27, "principal_refractive_indices": [2.27, 2.27, 2.271], "birefringence": 0.001, "reflectance_below_the_gap": 0.151, "electronic_polarisability_Å3_per_formula_unit": 33.6, "electronic_permittivity_tensor": [[5.15, 0, 0], [0, 5.15, 0], [0, 0, 5.16]], "born_charges_e": [{"site": "Ba", "mean": 2.73, "tensor": [[2.77, 0, 0], [0, 2.77, 0], [0, 0, 2.66]]}, {"site": "Sr1", "mean": 2.53, "tensor": [[2.53, 0, 0], [0, 2.53, 0], [0, 0, 2.55]]}, {"site": "Sr2", "mean": 2.53, "tensor": [[2.52, 0, 0], [0, 2.52, 0], [0, 0, 2.55]]}, {"site": "Ti1", "mean": 6.9, "tensor": [[6.96, 0, 0], [0, 6.96, 0], [0, 0, 6.76]]}, {"site": "Ti2", "mean": 6.94, "tensor": [[6.86, 0, 0], [0, 6.86, 0], [0, 0, 7.09]]}, {"site": "O1", "mean": -3.15, "tensor": [[-2.17, 0, 0], [0, -2.17, 0], [0, 0, -5.12]]}, {"site": "O2", "mean": -3.19, "tensor": [[-1.93, 0, 0], [0, -1.93, 0], [0, 0, -5.7]]}, {"site": "O3", "mean": -3.18, "tensor": [[-1.93, 0, 0], [0, -1.93, 0], [0, 0, -5.68]]}, {"site": "O4", "mean": -3.18, "tensor": [[-5.56, 0, 0], [0, -2.01, 0], [0, 0, -1.99]]}, {"site": "O5", "mean": -3.14, "tensor": [[-5.5, 0, 0], [0, -1.95, 0], [0, 0, -1.97]]}]}, "structure": {"cell": {"a": 3.929, "c": 15.716}, "sites": [["Ba", "1a", 0, 0, 0], ["Sr", "1b", 0, 0, 0.5], ["Sr", "2g", 0, 0, 0.2524], ["Ti", "2h", 0.5, 0.5, 0.1288], ["Ti", "2h", 0.5, 0.5, 0.3762], ["O", "1c", 0.5, 0.5, 0], ["O", "1d", 0.5, 0.5, 0.5], ["O", "2h", 0.5, 0.5, 0.2522], ["O", "4i", 0, 0.5, 0.1305], ["O", "4i", 0, 0.5, 0.3762]], "relaxed_in": "r²SCAN", "starting_structure": "a calculated one from the Materials Project"}, "ground_state": {"method": "r²SCAN", "program": "dft", "energy_above_hull_meV_per_atom": 4, "magnetic_order": "none"}, "notes_on_the_results": {"notes": ["The structure's stability wasn't tested in HSE06. In r²SCAN a vibration at Γ is imaginary, at 133i cm⁻¹."]}, "run_times": {"this_property": ["HSE06 single point (20 atoms, 32 k-points): 16 s on 16 vCPUs (AMD EPYC).", "HSE06 DFPT permittivity and Born charges with their ground state (20 atoms, 32 k-points): 6.9 min on 16 vCPUs (Intel Xeon).", "Together these used 1.9 vCPU-hours."]}}